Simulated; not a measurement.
{"formula": "Hf3Sb", "space_group": "I-4", "property": "core-level shift in X-ray photoemission", "of": {"line": "Hf 4f", "reference": "hafnium, in space group 194"}, "method": {"name": "r²SCAN without spin–orbit coupling, with a core electron lifted to the Fermi level on one atom in a supercell of 48 atoms, and the valence electrons relaxed (ΔSCF). Our own script subtracts the reference crystal's result", "program": "VASP 6.6.1", "known_error": "In our tests on 43 lines of metals it missed the measured shifts by 0.3 eV on average, and Pd's and Pt's in intermetallics were about 0.6 too high."}, "notes": ["The sites of Hf are numbered as the structure lists them, and a value without a site is the mean over its atoms.", "A positive shift is a higher binding energy than the reference's. The initial-state part is from the level's depth in the ground state, and the screening part is positive where the hole is screened less well than in the reference. Satellites, vibrations and surfaces are left out.", "The level's depth is from the crystal's own cell, and the screening part from two runs of the supercell with the same settings, with the hole and without. There the hole's atom is a species of its own, and the others may have softer PAW files.", "The reference was calculated at its measured structure."], "caution": "The crystal's structure or ground state is in some doubt; see the notes after the results.", "structure": {"cell": {"a": 11.203, "c": 5.664}, "sites": [["Hf", "8g", 0.0241, 0.1454, 0.2245], ["Hf", "8g", 0.0821, 0.6059, 0.0459], ["Hf", "8g", 0.1854, 0.7152, 0.4886], ["Sb", "8g", 0.034, 0.2093, 0.7229]], "relaxed_in": "r²SCAN", "starting_structure": "a calculated one from the Materials Project"}, "values": {"binding_energy_from_the_fermi_level_eV": 14.23, "binding_energy_shift_eV": 0.03, "initial_state_part_eV": 0.04, "screening_part_eV": -0.01, "binding_energy_from_the_fermi_level_by_site_eV": {"Hf1": 14.39, "Hf2": 14.2, "Hf3": 14.11}, "binding_energy_shift_by_site_eV": {"Hf1": 0.19, "Hf2": 0.0, "Hf3": -0.09}, "initial_state_part_by_site_eV": {"Hf1": 0.23, "Hf2": -0.02, "Hf3": -0.08}, "screening_part_by_site_eV": {"Hf1": -0.04, "Hf2": 0.03, "Hf3": -0.01}, "counted_from": "the Fermi level", "reference_counted_from": "the Fermi level"}, "ground_state": {"method": "r²SCAN", "program": "our DFT code", "energy_above_hull_meV_per_atom": 0, "magnetic_order": "none"}, "notes_on_the_results": {"notes": ["The remaining notes are on the crystal's structure and ground state.", "Learned potentials relaxed some other structures of this formula and put them higher, and DFT didn't calculate them, so one may still be lower."]}, "run_times": {"this_property": ["VASP, r²SCAN ground state with its core levels, 2 runs: 29 s (2 atoms, 5,733 k-points) and 9.5 min (16 atoms, 320 k-points) on 16 vCPUs (AMD EPYC).", "VASP, r²SCAN ΔSCF core-level binding energy from a ground state and a core-hole run, 4 runs: from 8.0 min (36 atoms, 48 k-points) to 39 min (48 atoms, 3×3×3 k-mesh) on 16 vCPUs (AMD EPYC), summing to 1.7 h.", "Together these used 30 vCPU-hours.", "Its runs, timed or not, include those on its reference."]}}